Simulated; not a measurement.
{"formula": "La2PdS3", "space_group": "C2/c", "property": "Seebeck coefficient against doping and temperature", "of": {"carriers": "electrons"}, "method": {"name": "Boltzmann equation at a constant relaxation time, on HSE06's bands with spin–orbit coupling, as our own script fitted them to its levels and r²SCAN's", "program": "The DFT code and BoltzTraP2 26.3.1", "known_error": "In our only tests with gaps over 1 eV in r²SCAN, on three oxides and TiCoSb, whose gaps reach 2.2 eV, it fell short of all 14 measured coefficients, typically by a third."}, "notes": ["BoltzTraP2 interpolated the bands from 280 k-points that symmetry leaves distinct, and misses further points near the edges by about 1 meV.", "Each mass is that of one parabolic band with as many electrons and the same conductivity or Seebeck coefficient.", "The values without an axis are for grains of all orientations side by side. In so low a symmetry the axes are the conductivity's principal ones, which are found anew at each doping and temperature.", "While one sign of carrier conducts, the coefficient depends on how the relaxation time changes with energy, and not on its length. The second set of values has scattering in proportion to the density of states, which in doped crystals missed measurements by more, nearly always falling short, and sometimes had the wrong sign.", "The highest power factor is sought among the dopings of 10¹⁷ to 10²¹ per cm³ that give the coefficient the carriers' own sign, and leave the Fermi level within 0.5 eV of the gap.", "Doping only moves the Fermi level in the static crystal's bands, which is crude at 10²¹ per cm³. Phonon drag and polarons are left out, and whether the crystal can be so doped or so heated isn't calculated.", "The remaining notes are on the crystal's structure and ground state.", "The gap in r²SCAN+rVV10 is typically 20 to 30% too narrow, by our tests."], "caution": "Some of these results are doubtful; see the notes after them.", "structure": {"cell": {"a": 12.976, "b": 7.177, "c": 7.251, "beta": 116.77}, "sites": [["La", "8f", 0.1434, 0.1957, 0.1595], ["Pd", "4e", 0, 0.507, 0.25], ["S", "4e", 0, 0.9447, 0.25], ["S", "8f", 0.1988, 0.4939, 0.4598]], "relaxed_in": "r²SCAN+rVV10", "starting_structure": "a calculated one from the Alexandria database"}, "values": {"net_doping_per_cm3": [1e+18, 1e+19, 1e+20, 1e+21], "seebeck_coefficient_microvolt_per_K": {"300 K": [-361, -175, -52, null], "600 K": [-453, -260, -100, null], "900 K": [-512, -316, -143, null]}, "seebeck_coefficient_with_scattering_by_density_of_states_microvolt_per_K": {"300 K": [-310, -131, -24, null], "600 K": [-398, -206, -54, null], "900 K": [-450, -254, -83, null]}, "seebeck_coefficient_by_axis_microvolt_per_K": {"best conducting": {"300 K": [-361, -175, -51, null], "600 K": [-453, -259, -99, null], "900 K": [-510, -314, -140, null]}, "second": {"300 K": [-362, -176, -54, null], "600 K": [-456, -262, -104, null], "900 K": [-516, -320, -149, null]}, "third": {"300 K": [-362, -175, -52, null], "600 K": [-453, -259, -100, null], "900 K": [-511, -315, -142, null]}}, "conductivity_over_relaxation_time_1e18_per_ohm_m_s": {"300 K": [0.088, 0.87, 7.4, null], "600 K": [0.082, 0.8, 7.1, null], "900 K": [0.074, 0.73, 6.6, null]}, "conductivity_over_relaxation_time_by_axis_1e18_per_ohm_m_s": {"best conducting": {"300 K": [0.16, 1.5, 13, null], "600 K": [0.14, 1.4, 12, null], "900 K": [0.13, 1.3, 11, null]}, "second": {"300 K": [0.069, 0.68, 6.0, null], "600 K": [0.065, 0.64, 5.8, null], "900 K": [0.06, 0.59, 5.4, null]}, "third": {"300 K": [0.039, 0.38, 3.2, null], "600 K": [0.036, 0.35, 3.1, null], "900 K": [0.033, 0.32, 2.9, null]}}, "undoped_seebeck_coefficient_microvolt_per_K": {"900 K": -429}, "undoped_seebeck_coefficient_with_scattering_by_density_of_states_microvolt_per_K": {"900 K": -900}, "undoped_seebeck_coefficient_by_axis_microvolt_per_K": {"best conducting": {"900 K": -280}, "second": {"900 K": -840}, "third": {"900 K": -486}}, "undoped_conductivity_over_relaxation_time_1e18_per_ohm_m_s": {"900 K": 0.00023}, "undoped_conductivity_over_relaxation_time_by_axis_1e18_per_ohm_m_s": {"best conducting": {"900 K": 0.00045}, "second": {"900 K": 0.00015}, "third": {"900 K": 9.8e-05}}, "undoped_carriers_of_each_sign_per_cm3": {"900 K": 2300000000000000.0}, "fermi_level_above_the_conduction_band_bottom_eV": {"300 K": [-0.04, 0.03, 0.2, null], "600 K": [-0.14, -0.02, 0.18, null], "900 K": [-0.27, -0.08, 0.15, null]}, "conductivity_mass_in_electron_masses": {"300 K": [0.32, 0.33, 0.38, null], "600 K": [0.35, 0.35, 0.4, null], "900 K": [0.38, 0.38, 0.43, null]}, "seebeck_mass_in_electron_masses": {"300 K": [0.36, 0.36, 0.38, null], "600 K": [0.37, 0.37, 0.39, null], "900 K": [0.38, 0.39, 0.41, null]}, "highest_power_factor_over_relaxation_time_1e10_W_per_m_K2_s": {"300 K": 2.8, "600 K": 7.5, "900 K": 13}, "doping_at_that_power_factor_per_cm3": {"300 K": 2e+19, "600 K": 5e+19, "900 K": 1e+20}, "seebeck_coefficient_at_that_power_factor_microvolt_per_K": {"300 K": -133, "600 K": -138, "900 K": -136}, "gap_of_these_bands_eV": 1.67}, "ground_state": {"method": "r²SCAN+rVV10", "program": "dft", "energy_above_hull_meV_per_atom": 92, "magnetic_order": "none"}, "notes_on_the_results": {"notes": ["The bands are r²SCAN's, corrected by a fit to HSE06's own levels at 37 k-points. Near the edges the fit misses a point that is left out of it by about 4 meV, on average.", "The bands have a gap of 1.67 eV, against a gap of 1.29 eV in r²SCAN with spin–orbit coupling. HSE06 places f bands only roughly, so these results would be unreliable if the narrow f bands of La lay near a band edge, which this calculation doesn't tell.", "Within 0.3 eV of their bottom, the conduction bands have minima at Γ (one valley).", "The undoped values hang on the gap, and the coefficient above all on the assumption that electrons and holes have the same relaxation time. At 900 K they hold only for a perfect crystal, since a real one's defects can outnumber so few carriers. At 900 K the coefficient can be tens of μV/K off, since the sums count no state over 18 kT from the Fermi level. At 300 and 600 K the gap is too wide for the sums to give them.", "A null Seebeck coefficient at one doping is where the Fermi level would lie over 0.5 eV beyond the gap, which wasn't calculated."]}, "run_times": {"this_property": ["r²SCAN single point, 2 runs (12 atoms): 14 s (30 k-points) and 25 s (120 k-points) on 4 vCPUs (AMD EPYC).", "r²SCAN single point with band energies (12 atoms, 30 k-points, bands at 76 k-points): 14 s on 16 vCPUs (AMD EPYC).", "r²SCAN single point with band energies (12 atoms, 30 k-points, bands at 13 k-points): 16 s on 4 vCPUs (AMD EPYC).", "r²SCAN+SOC single point with band energies, 7 runs (12 atoms, 30 k-points): from 15 s (bands at 4 k-points) to 62 s (bands at 79 k-points) on 16 vCPUs, summing to 3.7 min.", "Gaussian-process model of a hybrid's correction to the bands, 3 runs: 1 to 2 s each on 4 vCPUs (AMD EPYC), summing to 5 s.", "HSE06+SOC single point with band energies, 2 runs (12 atoms, 16 k-points, light settings): 97 s (bands at 18 k-points) and 2.6 min (bands at 12 k-points) on 16 vCPUs.", "BoltzTraP2, band interpolation and Boltzmann transport (12 atoms, 9 bands, 280 irreducible k-points): 4 s on 4 vCPUs (AMD EPYC).", "BoltzTraP2, band interpolation and search for valleys (12 atoms, 9 bands, 280 irreducible k-points): 3 s on 4 vCPUs (AMD EPYC).", "Together these used 2.3 vCPU-hours."]}}